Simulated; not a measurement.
{"formula": "CsMgAlH6", "space_group": "Imma", "property": "refractive index and optical absorption", "method": {"name": "r²SCAN by independent particles, moved to HSE06's gap, without excitons, local fields, phonons or spin–orbit coupling", "program": "dft", "known_error": "In our tests on 54 crystals with direct gaps over 1.2 eV, it missed the refractive index measured below the gap by 3% on average, while Abbe numbers were about a quarter too high, and absorption near the edge was often only half the measured."}, "notes": ["The remaining notes are on the crystal's structure and ground state.", "The gap in r²SCAN is typically 20 to 30% too narrow, by our tests."], "values": {"refractive_index_at_long_wavelengths": 1.86, "electronic_permittivity": 3.46, "refractive_index_at_589_nm": 1.91, "refractive_index_at_589_nm_by_polarisation": {"along a": 1.92, "along b": 1.9, "along c": 1.91}, "birefringence_at_long_wavelengths": 0.017, "birefringence_at_589_nm": 0.018, "abbe_number": 25, "onset_of_direct_absorption_at_1_per_μm_eV": 5.17, "onset_above_band_gap_eV": 0.54, "onset_of_direct_absorption_at_10_per_μm_eV": 5.25, "direct_absorption_at_589_nm_per_μm": 0, "efficiency_of_an_ideal_solar_cell_0.5_μm_thick_by_direct_absorption_percent": 0.0}, "structure": {"cell": {"a": 6.769, "b": 6.963, "c": 9.686}, "sites": [["Cs", "4e", 0, 0.25, 0.6161], ["Mg", "4a", 0, 0, 0], ["Al", "4c", 0.25, 0.25, 0.25], ["H", "4e", 0, 0.25, 0.3013], ["H", "4e", 0, 0.25, 0.9212], ["H", "16j", 0.209, 0.074, 0.1289]], "relaxed_in": "r²SCAN", "starting_structure": "a guess, made by putting other elements into another crystal's structure, and relaxing or resizing it with learned potentials"}, "ground_state": {"method": "r²SCAN", "program": "dft", "energy_above_hull_meV_per_atom": 0, "magnetic_order": "none"}, "notes_on_the_results": {"notes": ["Every transition is moved up by 0.40 eV, which makes the least direct gap 4.73 eV, as in HSE06. The band gap in HSE06 is 4.62 eV, and without phonons nothing is absorbed between the two.", "The transition across r²SCAN's least direct gap, at Γ, is forbidden or nearly so: its Kane energy 2|p|²/m is under 0.01 eV. The first transition at that point whose mean Kane energy is 1 eV or more lies 2.07 eV higher.", "Direct absorption that is under 1 per μm, but can still matter in a thick piece, begins at the least direct gap of 4.73 eV.", "Some polarisation reaches 1 per μm at 5.15 eV, and at 5.24 eV all of them do, a spread of 0.10 eV. By axis, it is first reached at 5.19 eV along a, 5.15 eV along b and 5.24 eV along c.", "Up to 12 eV, the mean ε₂, smoothed by 0.1 eV, has a peak of 6.0 at 7.8 eV.", "The onsets share the error of HSE06's gap. In our tests on crystals other than halides to which it gave 4 to 6 eV, HSE06 missed 14 measured band gaps by 0.4 eV on average, nearly always too narrow, and 28 edges of absorption by as much, either way."]}, "run_times": {"this_property": ["HSE06 single point with band energies (18 atoms, 3×3×3 k-mesh, bands at 6 k-points): 11 s on 16 vCPUs (Intel Xeon).", "r²SCAN single point with independent-particle optics (18 atoms, 72 k-points, 36-point k-mesh for the optics, 79 bands, k·p interpolation between the k-points): 82 s on 4 vCPUs (Intel Xeon).", "r²SCAN single point with independent-particle optics (18 atoms, 72 k-points, 1 k-point for the optics, 31 empty bands): 13 s on 4 vCPUs (Intel Xeon).", "Together these used 9.3 vCPU-minutes."]}}